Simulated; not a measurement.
{"formula": "Ni2InGa", "space_group": "P4/mmm", "property": "plasma frequency and Fermi velocity", "method": {"name": "r²SCAN", "program": "The DFT code and BoltzTraP2 26.3.1", "known_error": "In our tests on 28 metals, its plasma frequencies missed the measured ones by 13% in the median and were mostly too high, most of all in the magnets Fe and FeSn, at 1.7 and 2.6 times the measured."}, "notes": ["BoltzTraP2 interpolated the bands from 798 irreducible k-points. The sums over the Fermi surface are at 300 K, without spin–orbit coupling. The plasma frequency is Drude's, unscreened. All electrons are taken to have one mean free path λ, which isn't calculated. Correlations that make electrons heavier are left out."], "structure": {"cell": {"a": 2.942, "c": 6.257}, "sites": [["Ni", "2g", 0, 0, 0.2855], ["In", "1c", 0.5, 0.5, 0], ["Ga", "1d", 0.5, 0.5, 0.5]], "relaxed_in": "r²SCAN", "starting_structure": "a calculated one from the Alexandria database"}, "values": {"plasma_frequency_eV": 6.54, "rms_fermi_velocity_1e5_m_per_s": 7.35, "resistivity_times_mean_free_path_1e-16_ohm_m2": 8.61, "lowest_plasma_frequency_eV": 5.94, "highest_plasma_frequency_eV": 6.82, "resistivity_times_mean_free_path_along_best_axis_1e-16_ohm_m2": 7.83, "resistivity_times_mean_free_path_along_worst_axis_1e-16_ohm_m2": 10.8}, "ground_state": {"method": "r²SCAN", "program": "dft", "energy_above_hull_meV_per_atom": 74, "magnetic_order": "none"}, "notes_on_the_results": {"notes": ["The plasma frequency is 6.82 eV in the ab plane and 5.94 along c, with a root mean square of 6.54. On their own k-mesh, these sums have 0.41 states per eV and atom at the Fermi level.", "The resistivity times λ is 7.83 × 10⁻¹⁶ Ω m² in the ab plane and 10.8 along c, with a harmonic mean of 8.61.", "The remaining notes are on the crystal's structure and ground state.", "Another structure of this formula, one from Alexandria in space group P6_3/mmc, lies 53 meV per atom below the crystal."]}, "run_times": {"this_property": ["r²SCAN single point with band energies, 5 runs (4 atoms, 784 k-points): from 11 s (bands at 324 k-points) to 22 s (bands at 798 k-points) on 4 vCPUs (Intel Xeon), summing to 78 s.", "BoltzTraP2, band interpolation and Boltzmann transport, 3 runs (4 atoms, 4 bands): from 12 s (324 irreducible k-points) to 13 s (126 irreducible k-points) on 4 vCPUs (AMD EPYC), summing to 37 s.", "Together these used 7.7 vCPU-minutes."]}}